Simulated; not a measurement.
{"formula": "Ca2BiVO6", "space_group": "Cmc2_1", "property": "point defect", "of": {"defect": "La on Ca's site"}, "method": {"name": "r²SCAN supercell at one k-point, searched from several starting structures in PBEsol, corrected for its size, and set against HSE06's band edges", "program": "VASP 6.6.1, with our DFT code for the band edges and the permittivity, our DFT code for the search for higher spins, and pydefect 0.10.1 for the correction", "known_error": "Twenty donors' levels were 0.15 eV from measured ones on average, but the seven deeper than 0.1 eV were 0.4 off and the worst 1.4; formation energies were 0.5 eV off for Schottky and Frenkel pairs, nearly all in halides, and a like calculation of neutral oxygen vacancies was 0.8 eV off."}, "notes": ["Charges from +1 to −1 were calculated, in a supercell of 80 atoms whose images lie 10.5 Å apart. There, at one mean-value k-point, away from Γ, VASP relaxed ten defect structures with PBEsol, and then, with r²SCAN, the best at each charge that the defect held. A relaxation stops, often at its first step in the second functional, once it is predicted to gain under 4 meV more in the first or 8 meV in the second, and that gain is counted. One that runs out of steps may have up to 50 meV left. The size correction (after Kumagai and Oba) uses a static permittivity of 9.9 to 15.7 by axis."], "caution": "Some of these results are doubtful; see the notes after them.", "values": {"host_band_gap_eV": 4.2, "stable_charges": [1, 0], "further_charges_may_be_stable": true, "transition_levels": [{"charges": "+1/0", "above_valence_band_eV": 3.11, "below_conduction_band_eV": 1.09}], "formation_energy_with_fermi_level_at_valence_band_top_eV": {"+1": -1.89, "0": 1.22}, "formation_energy_with_fermi_level_in_mid_gap_eV": 0.21, "growth_for_these_energies": {"favours_the_defect": "most", "chemical_potentials_from_elements_at_0_K_eV": {"La": -5.8, "Ca": -4.26}, "in_equilibrium_with": ["elemental Bi", "solid La₃Bi₅O₁₂ (structure by analogy)", "solid LaVO₄ from the Materials Project", "solid CaLa₃VO₈ (structure by analogy)"]}, "unpaired_electrons": {"+1": 0, "0": 1}, "capture_of_a_carrier": {"charge_before": 0, "captures": "hole", "zero_phonon_line_eV": 3.11, "relaxation_energy_eV": 1.06, "mean_phonon_energy_meV": 76, "huang_rhys_factor": null, "classical_barrier_to_nonradiative_capture_eV": null, "emission_peak_if_radiative_eV": 2.05, "emission_width_at_300_K_eV": 0.71}}, "structure": {"cell": {"a": 8.877, "b": 11.937, "c": 5.545}, "sites": [["Ca", "8b", 0.1965, 0.1064, 0], ["Bi", "4a", 0, 0.4099, 0.0139], ["V", "4a", 0, 0.1836, 0.4523], ["O", "4a", 0, 0.0534, 0.3216], ["O", "4a", 0, 0.1825, 0.7621], ["O", "8b", 0.1525, 0.496, 0.7532], ["O", "8b", 0.1559, 0.2475, 0.3343]], "relaxed_in": "r²SCAN", "starting_structure": "a calculated one from the Materials Project"}, "ground_state": {"method": "r²SCAN", "program": "our DFT code", "energy_above_hull_meV_per_atom": 0, "magnetic_order": "none"}, "notes_on_the_results": {"notes": ["Aligned by the mean electrostatic potential, HSE06's valence-band top lies 0.43 eV below r²SCAN's, and its conduction-band bottom 0.55 eV above r²SCAN's, whose gap is 3.22 eV with the supercell's settings. These values leave out spin–orbit coupling, which hardly changes the ground state's gap. Unless it is said below, a deep level stays put while those edges move, so its depth changes by that edge's shift.", "At a charge of +1, it has 7 O at 2.33 to 2.59 Å, where Ca had 7 O at 2.29 to 2.77 Å. At a charge of 0, with one unpaired electron and 88% of the atoms' spin on one V, it has 7 O at 2.35 to 2.69 Å, where Ca had 7 O at 2.29 to 2.77 Å. At a charge of −1, with two unpaired electrons and 87% of the atoms' spin on two V, it has 7 O at 2.38 to 2.54 Å, where Ca had 7 O at 2.29 to 2.77 Å.", "Where a closed shell's last filled and first empty orbitals lay close in energy and were at least partly localised, our DFT code relaxed it in r²SCAN both without spin and as a triplet. For the charge of −1, where they lay 0.01 eV apart, the triplet was then relaxed in VASP too, and there it lies 1.55 eV lower than the closed shell once the spread carriers have moved with the band edges (0.44 eV lower before), and so takes its place. No state with opposed spins and no net moment was sought.", "At a charge of 0 the defect can capture a hole from the valence-band top, which frees 3.11 eV. The atoms then move, by 2.5 amu^½ Å in mass-weighted distance, and give 1.06 eV to phonons, so the emission peaks at 2.05 eV. Of that relaxation, 0.28 eV is the correction for the cell's size, mostly for the ions' polarisation beyond it. The motion and its forces are only those within the cell. By the forces that set off that motion, the phonons' mean energy is 76 meV. That makes the band 0.67 eV wide at half its height in the cold, and 0.71 eV at 300 K. The classical barrier to capture and the Huang–Rhys factor are too sensitive to the small forces that were left on the initial structure to be given. Any error in HSE06's gap passes into these energies. Stiff modes rule the phonons' mean energy, so a Huang–Rhys factor made from it would be a lower bound. The hole is taken from its band's edge, though by this method it first traps itself in this crystal, by 0.37 eV, which would lower the zero-phonon line by as much. In our tests in GaN, this method's emission peaks were 0.15 to 0.9 eV too low.", "Where La has a partly filled d or f shell, its levels are less sure, since r²SCAN misplaces such a shell. At a charge of −1 the extra electrons spread widely from each of the search's usual starting structures that settled in PBEsol, whose conduction band lies too low. So four distorted starting structures were relaxed again at a k-point where that band lies 0.06 eV higher. None gave a settled structure with those electrons localised in the gap. The triplet at that charge comes from a separate test. A DX centre isn't ruled out.", "At a charge of −1, but for the move of the conduction-band bottom to HSE06's, electrons are bound hardly more deeply than in the perfect crystal, if at all, and may lie on the host. So that charge isn't counted. Whether a charge more negative than 0 is stable isn't known, since that turns on an energy that this method can't give.", "These numbers aren't settled, and are only for information. With the Fermi level at the valence-band top, the formation energy came out at 4.67 eV at a charge of −1. Counted from the valence-band top, the runs put the level (0/−1) at 3.45 eV.", "O₂ is taken as no richer than at 1000 K and 1 bar, and all else is at 0 K. With the Fermi level less than 1.89 eV above the valence-band top its energy is below zero, so it would form until it had pushed the Fermi level back.", "Each charge's spin was chosen at a k-point that splits degenerate levels, and in PBEsol unless another came close there or a triplet was run as above, so a higher one may be the true one. Only the nearest neighbours are listed, so longer bonds may be left out. In such a compound of Bi and V, HSE06's gap may be too wide as well as too narrow, and the levels' depths err with it. The edges' error also passes into the formation energies of charged states, and of those with a shallow or localised carrier.", "The remaining notes are on the crystal's structure and ground state.", "Without spin–orbit coupling, a wide gap in r²SCAN of an oxide of Bi is typically within about 10% of the measured edge of absorption."]}, "run_times": {"this_property": ["Our DFT code, r²SCAN single point (20 atoms, 36 k-points): 10 s on 4 vCPUs (AMD EPYC 9R45).", "Our DFT code, HSE06 single point with band energies (20 atoms, 36 k-points, bands at 4 k-points): 1.8 min on 16 vCPUs (AMD EPYC).", "Our DFT code, r²SCAN single point with band energies (20 atoms, 64 k-points, bands at 4 k-points): 21 s on 4 vCPUs (Intel Xeon 6975P-C).", "Our DFT code, r²SCAN DFPT Γ-point phonons, permittivity and Born charges with their ground state (20 atoms, 36 k-points, further k-points of its own for the field's response): 6 s on one H100 GPU.", "pydefect, finite-size charge corrections, 14 runs: 2 to 3 s each on 4 vCPUs (AMD EPYC), summing to 37 s.", "Our DFT code, r²SCAN relaxation of a supercell's atoms, to compare its spins, 2 runs (80 atoms, 1 k-point): 2.6 min (4 steps) and 44 min (spin-polarised, 15 steps) on 4 vCPUs (Intel Xeon).", "Its runs, timed or not, include those on the perfect crystal, and any on an element, but not those behind its hull of competing phases."]}}